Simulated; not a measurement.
{"formula": "LaCu2Al4", "space_group": "Pnma", "property": "orbital make-up of the electronic states", "method": {"name": "r²SCAN, with Löwdin's projections of the states", "program": "our DFT code", "known_error": "In our tests on 61 crystals, our DFT code and VASP agreed within 0.05 eV on a centre and 1 point on a share nine times in ten, but another choice of orbitals often changes a share by 10 to 60% of itself, and typically moves a centre by 0.1 eV, or by 0.3 for an early metal's d and 0.7 for a metal's p."}, "notes": ["Our DFT code projects the states on free atoms' orbitals, made orthogonal by Löwdin's method, and our own script averages over energy, so counts and shares are approximate.", "A shell's centre is the mean energy of the middle 80% of its filled states, over all its element's atoms, and its marks are the means around their 10% and 90% points. Its count includes its share of the bonds, so a formally empty shell has one too.", "Energies are from the Fermi level, and states are counted down to −12 eV, or −17 for La 5d and Al 3p. A shell may have gaps between its marks, so its centre is a mean and needn't be a level. Weight in a distant band can pull a mark far out, and the centre too.", "Densities of states are of both spins, and are converged to about 5%, except beside narrow peaks and in dips. Those at the Fermi level are averaged over about 0.1 eV, so beside a steep edge they take in its tail.", "The rest of the states lies in shells that aren't named, such as most elements' outer s, or in no orbital, as between the atoms. Most metals' empty p shells aren't projected on, so their neighbours' counts and shares take in part of that weight.", "The d shell of La is wide enough to take in part of the neighbours' states, so its weight in the filled states and at the Fermi level can be too high.", "The f shell of La is empty in the free atom, so its count is mixed in from other states, and its weight in the filled states and at the Fermi level depends much on the projection."], "values": {"filled_shells": {"La 5d": {"electrons_per_atom": 2.4, "centre_eV": -2.14, "lower_mark_eV": -5.8, "upper_mark_eV": -0.4}, "La 4f": {"electrons_per_atom": 0.1, "centre_eV": -1.63, "lower_mark_eV": -4.6, "upper_mark_eV": -0.2}, "Cu 3d": {"electrons_per_atom": 9.7, "centre_eV": -3.95, "lower_mark_eV": -4.8, "upper_mark_eV": -3.0}, "Al 3p": {"electrons_per_atom": 2.3, "centre_eV": -3.48, "lower_mark_eV": -7.7, "upper_mark_eV": -0.8}}, "states_at_the_fermi_level_per_eV_per_atom": 0.27, "mean_states_per_eV_per_atom_in_ranges_from_the_fermi_level": {"−1.5 to 0 eV": 0.39, "−0.3 to 0 eV": 0.3, "0 to 0.3 eV": 0.24, "0 to 1.5 eV": 0.36}, "shares_at_the_fermi_level_percent": {"Al 3p": 44, "La 5d": 30, "Cu 3d": 7, "La 4f": 4, "the rest": 15}, "states_at_the_fermi_level_per_eV_per_atom_of_its_element": {"La 5d": 0.57, "La 4f": 0.077, "Cu 3d": 0.064, "Al 3p": 0.21}}, "structure": {"cell": {"a": 16.992, "b": 4.114, "c": 7.108}, "sites": [["La", "4c", 0.1154, 0.25, 0.0073], ["Cu", "4c", 0.2387, 0.25, 0.5243], ["Cu", "4c", 0.4603, 0.25, 0.8308], ["Al", "4c", 0.0969, 0.25, 0.5022], ["Al", "4c", 0.3008, 0.25, 0.2085], ["Al", "4c", 0.3092, 0.25, 0.8308], ["Al", "4c", 0.4627, 0.25, 0.2152]], "relaxed_in": "r²SCAN", "starting_structure": "a calculated one from the Alexandria database"}, "ground_state": {"method": "r²SCAN", "program": "our DFT code", "energy_above_hull_meV_per_atom": 16, "magnetic_order": "none"}, "notes_on_the_results": {"notes": ["Within 1.5 eV of the Fermi level the density of states, per eV and atom and averaged over about 0.1 eV, is highest (0.60) at the upper end of that range. Within 1.5 eV of the Fermi level it is lowest (0.20) at +0.45 eV."]}, "run_times": {"this_property": ["Our DFT code, r²SCAN single point with density of states (28 atoms, 135 k-points, 640-point k-mesh for the density of states): 81 s on 16 vCPUs (AMD EPYC)."]}}